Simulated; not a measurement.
{"formula": "Sr3La2Pt4Zn2", "space_group": "P-3m1", "property": "relaxed structure and formation energy", "method": {"name": "r²SCAN+rVV10", "program": "our DFT code"}, "notes": ["A learned potential took the relaxation's first steps, and DFT finished it. No distortion of lower symmetry was looked for, except any that an order of spins or orbitals brings, so the crystal may be unstable against one.", "The values with spin–orbit coupling rest on a further run, with no atom moved. All the others leave it out. In our tests on six compounds, our DFT code and VASP differed by 0.01 eV per atom on average in the coupling's effect on the formation energy.", "The hull is built from a list of measured and predicted phases of these elements, in the same method. Most of those were relaxed by a learned potential and then loosely by DFT, which in a few left the potential's cell as it was.", "In our tests the cohesive energies of 22 transition metals missed by 0.4 eV per atom on average, and a compound carries its elements' errors in proportion.", "The states at the Fermi level are averaged over about 0.1 eV.", "A label such as Sr1 counts that element's sites, in the structure's order.", "Our list of phases has no other structure of this formula, so none was compared."], "values": {"formation_energy_eV_per_atom": -0.771, "energy_above_hull_meV_per_atom": 103, "cohesive_energy_eV_per_atom": 4.6, "band_gap_eV": 0.0, "states_at_fermi_level_per_eV_per_atom": 0.46, "unenhanced_sommerfeld_coefficient_mJ_per_K2_per_mol_of_atoms": 1.08, "density_g_per_cm3": 8.13, "volume_Å3_per_atom": 26.95, "magnetic_order": "none", "formation_energy_with_spin_orbit_eV_per_atom": -0.731, "band_gap_with_spin_orbit_eV": 0.0, "states_at_fermi_level_with_spin_orbit_per_eV_per_atom": 0.47, "dimensions_of_bonding": 3, "is_polar": false, "nearest_neighbours_Å": {"Pt–Zn": 2.5, "La–Pt": 2.85, "Sr–Pt": 3.16}, "neighbours": {"Sr1": "6 Pt at 3.27 Å and 6 Zn at 3.29 Å", "Sr2": "6 Pt (3 at 3.16 and 3 at 3.28 Å) and 3 Zn at 3.26 Å", "La": "3 Pt at 2.85 Å and 3 La at 4.04 Å", "Pt1": "3 Zn at 2.50 Å and 6 Sr (3 at 3.27 and 3 at 3.28 Å)", "Pt2": "3 La at 2.85 Å and 3 Sr at 3.16 Å", "Zn": "3 Pt at 2.50 Å and 6 Sr (3 at 3.26 and 3 at 3.29 Å)"}, "lowest_mixture_of_other_formulas": [{"formula": "LaPt", "space_group": "Cmcm", "share_of_atoms": 0.364, "formation_energy_eV_per_atom": -1.237, "structure_is_from": "the Materials Project"}, {"formula": "Sr2PtZn", "space_group": "P2_1/m", "share_of_atoms": 0.364, "formation_energy_eV_per_atom": -0.605, "structure_is_by_analogy": true}, {"formula": "SrPtZn", "space_group": "Pnma", "share_of_atoms": 0.273, "formation_energy_eV_per_atom": -0.746, "structure_is_by_analogy": true}], "energy_above_that_mixture_meV_per_atom": 103}, "structure": {"cell": {"a": 4.335, "c": 18.219}, "sites": [["Sr", "1a", 0, 0, 0], ["Sr", "2c", 0, 0, 0.2318], ["La", "2d", "1/3", "2/3", 0.413], ["Pt", "2d", "1/3", "2/3", 0.1157], ["Pt", "2d", "1/3", "2/3", 0.662], ["Zn", "2d", "1/3", "2/3", 0.8831]], "relaxed_in": "r²SCAN+rVV10", "before_relaxation": {"source": "a calculated one from the Alexandria database", "space_group": "P-3m1", "cell": {"a": 4.394, "c": 18.411}, "sites": [["Sr", "1a", 0, 0, 0], ["Sr", "2c", 0, 0, 0.2329], ["La", "2d", "1/3", "2/3", 0.4131], ["Pt", "2d", "1/3", "2/3", 0.116], ["Pt", "2d", "1/3", "2/3", 0.6599], ["Zn", "2d", "1/3", "2/3", 0.8828]]}}, "notes_on_the_results": {"notes": ["The formation energy is relative to fcc Sr (ferromagnetic in r²SCAN+rVV10, unlike the real metal; the moments lower that metal by about 8 meV per Sr atom), double hcp La, fcc Pt and hcp Zn.", "No lower state came from starting with parallel or opposed spins. The first, coarse run had moments, which died in the relaxation."], "on_the_method": {"known_error": "On compounds with a large volume per atom in our tests, it missed measured formation enthalpies by 0.06 eV per atom and volumes by 1.7% on average. Its competing phases and elements may have used any of our builds. Put on one zero, their energies agreed within 0.13 meV per atom in nine of ten, but about one magnetic run in fifty ended in another state."}}, "run_times": {"relaxation_and_ground_state": ["The learned potential PET-MAD, first guess at the structure, which DFT may not use (11 atoms): 10 s on 4 vCPUs (AMD EPYC).", "Our DFT code, r²SCAN+rVV10 single point, 3 runs (11 atoms): from 10 s (144 k-points, light settings) to 16 s (36 k-points, spin-polarised) on 4 vCPUs (Intel Xeon), summing to 39 s.", "Our DFT code, r²SCAN+rVV10 single point, 8 runs: from 5 s (11 atoms, 144 k-points, spin-polarised, light settings) to 73 s (22 atoms, 64 k-points, spin-polarised, light settings) on 16 vCPUs, summing to 3.0 min.", "Our DFT code, r²SCAN+rVV10 relaxation, 2 runs (11 atoms, 162 k-points, spin-polarised, 5 steps): 13 s each on 16 vCPUs (AMD EPYC).", "Our DFT code, r²SCAN+rVV10 single point with band energies (11 atoms, 225 k-points, bands at 111 k-points): 9 s on 16 vCPUs (AMD EPYC).", "Our DFT code, r²SCAN+rVV10 single point with density of states (11 atoms, 98 k-points, 784-point k-mesh for the density of states): 9 s on 16 vCPUs (Intel Xeon).", "Our DFT code, r²SCAN+rVV10+SOC single point with density of states (11 atoms, 98 k-points, 784-point k-mesh for the density of states): 42 s on 16 vCPUs (Intel Xeon).", "Together these used 75 vCPU-minutes."]}}